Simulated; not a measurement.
{"film": "amorphous Sc₂O₃", "guest": "Nb", "charge": "+5", "method": "Plane-wave PAW DFT in our DFT code, at Γ, in fixed periodic cells with one added atom of the guest. Many starts were proposed by a learned potential, and r²SCAN found every structure here, with a cutoff of 330 eV, coarse grids and a held total spin. Energies are single points at those structures, with a free spin and the program's search for lower electronic states, in r²SCAN, r²SCAN+rVV10 and PBEsol at 570 eV, and in HSE06 and DD-PBE0 at 510 eV. (The cutoffs are smooth, and the program's warnings quote their upper ends, 10% higher.) Another method may prefer another site, spin or path than r²SCAN's. DD-PBE0 is PBE0 with 1/ε∞ of exact exchange, here 0.23. A full shell with a wide gap was tested for a magnetic state only in r²SCAN. There is no spin–orbit coupling, and no thermal or zero-point term. A cell's highest filled and lowest empty Kohn–Sham levels are given where they lie at the guest, shifted for its images, which can put them outside the gap.", "cells": "The film is modelled by 6 periodic cells, with no surface, which were chosen from 11 for a low energy and a wide gap. First the learned potential PET-MAD-S 1.6 quenched them from the melt at a median rate of about 300 K/ps, with springs to keep hot anions from pairing. r²SCAN, in an earlier build of our DFT code, then aged each by keeping whichever of over 100 local disturbances lowered it, and r²SCAN+rVV10 relaxed it to zero stress. This record uses 1 of them. Cell 1 is left out, as its film partly crystallised during the searches.", "check_against_measurements": "This film and charge haven't been checked. In the method's main check, which it missed, singly charged ions' barriers in SiO₂ and As₂Se₃ were about a quarter too low. Six looser comparisons were from 56% too low to 31% too high, and four disputed or doubtful measurements were missed by factors of 2 to 9.", "known_errors": "Cells' barriers scatter by a median 21% of their mean. A missed chain leaves a barrier too high, and a missed site too low. Searched twice as hard from another seed, 11 barriers under 2.8 eV moved by a mean of 7% (37% at worst). Higher ones are usually too high: 11 moved by a mean of 12% (39% at worst), mostly downwards. The RPA, at r²SCAN's structures, differed from 113 full shells' barriers by a mean of 4%, and VASP's r²SCAN from 14 barriers by 1%. In cells four times as large, 9 barriers at charge +1 moved by a mean of 1.4%, and 3 other saddles weren't found again. Real films have rarer and deeper traps, and other defects, than a few small cells do.", "film_alone": {"atoms_in_a_cell": {"O": 63, "Sc": 42}, "density_g_per_cm3": 3.86, "r²SCAN_permittivity_at_Γ_as_a_median_of_three_cells": {"static": 20.17, "optical": 4.29}, "gap_at_Γ_eV": {"r²SCAN": 4.41, "r²SCAN+rVV10": 4.39, "PBEsol": 3.89, "HSE06": 5.64, "DD-PBE0": 6.2}}, "definitions": "A cell's barrier is the highest top on the lowest chain of hops found that takes the guest from its lowest site to a site at least 10 Å away, and counts from the lowest site. The search, in r²SCAN, pulled the guest from the low sites in many directions, ran elastic bands between some of them, converged the saddles that mattered, and relaxed to both sides of each. The other methods were run only at the first site and r²SCAN's one or two highest tops, so they can miss their own highest. It's that atom's own barrier, with no field and no other defect. The charge is the whole cell's, and the barrier has no correction for its images. The film's strain energy is that of its atoms as they stand, with the guest taken away, over the untouched film. Its lasting change compares the last site with the first, each emptied and relaxed. Two of the film's atoms count as bonded up to 0.33 Å over their covalent radii's sum, unless both are Si, Ge, B or P and they share two or more N, O or C neighbours. A bond is listed as broken or made only if their distance also changes by over 0.5 Å, and a metal's contacts with metals, Si or Ge aren't listed.", "this_charge's_mean_energy_over_the_stablest_at_mid-gap_eV": {"r²SCAN": 0.0, "HSE06": 0.0}, "mean_barrier_eV": {"r²SCAN": 6.39, "r²SCAN+rVV10": 6.46, "PBEsol": 5.62, "HSE06": 6.32, "DD-PBE0": 6.33}, "methods_spread_percent_of_r²SCAN's": 13, "rates": {"about": "log₁₀ of the rate a second of such a move, from each method's mean barrier, with an assumed prefactor of 10¹³ a second, no field, and the film and the charge unchanged. An error of 0.2 eV is 1.5 powers of ten at 400 °C.", "100 °C": {"r²SCAN": -73.3, "r²SCAN+rVV10": -74.2, "PBEsol": -62.9, "HSE06": -72.4, "DD-PBE0": -72.5, "r²SCAN's_slowest_and_fastest_cells": [-73.3, -73.3]}, "400 °C": {"r²SCAN": -34.8, "r²SCAN+rVV10": -35.4, "PBEsol": -29.1, "HSE06": -34.3, "DD-PBE0": -34.4, "r²SCAN's_slowest_and_fastest_cells": [-34.9, -34.9]}}, "by_cell": {"cell 2": {"search": "451 pulls and 30 bands met 412 sites and 19 converged saddles, in 34,010 force calls, of which the last 10,826 gained little or nothing.", "barrier_eV": {"r²SCAN": 6.39, "r²SCAN+rVV10": 6.46, "PBEsol": 5.62, "HSE06": 6.32, "DD-PBE0": 6.33}, "r²SCAN": {"lowest_site": {"film's_bonds_changed": {"broken": {"Sc–O": 34}, "made": {"Sc–O": 34}}, "neighbours_Å": "O 1.83, O 1.91, O 2.04, O 2.07, O 2.08, O 2.21", "guest's_Bader_charge_e": 2.87, "cell's_moment_μB": 0, "lowest_empty_level": {"over_the_film's_valence_edge_eV": 3.13, "share_on_the_guest": 0.46}, "film's_strain_energy_eV": 12.48, "atoms_within_3.6_Å_of_the_guest_xyz": "O -1.06 -1.26 -0.80; O -1.20 0.90 1.19; O 1.52 -0.81 -1.08; O -0.51 1.47 -1.36; O 0.59 -1.24 1.55; O 1.78 1.17 0.58; Sc 1.97 -2.29 0.36; Sc -1.76 2.54 0.04; Sc 2.77 0.88 -1.29; O 0.23 3.48 0.18; Sc -3.13 0.04 1.56"}, "highest_top": {"distance_from_the_lowest_site_Å": 5.2, "film's_bonds_changed_since_then": {"broken": {"Sc–O": 39}, "made": {"Sc–O": 37}}, "neighbours_Å": "O 1.81, O 1.91, O 1.92, O 1.93, O 2.22", "guest's_Bader_charge_e": 2.73, "cell's_moment_μB": 0, "lowest_empty_level": {"over_the_film's_valence_edge_eV": 2.44, "share_on_the_guest": 0.46}, "film's_strain_energy_eV": 14.14, "atoms_within_3.6_Å_of_the_guest_xyz": "O 0.76 -1.08 1.24; O 1.03 -0.79 -1.40; O 1.14 1.54 0.11; O -1.35 0.81 1.11; O -1.63 0.03 -1.51; Sc -2.12 1.90 -0.62; O -0.52 2.28 -1.91; Sc 0.19 2.28 2.00; O -1.48 -2.45 -1.19; Sc 1.82 0.92 -2.34; Sc 2.70 -1.57 -0.21; Sc -0.44 -1.61 -2.70; Sc -0.46 -2.29 2.44; O -1.03 3.34 0.54"}, "hops": [{"top_eV": 5.78, "top_is": "the highest point of a pull or a band, as no saddle converged", "neighbours_at_the_top_Å": "O 1.85, O 1.93, O 1.95, O 2.05, O 2.13, O 2.43", "next_site_eV": 3.13, "neighbours_there_Å": "O 1.86, O 1.90, O 1.99, O 2.13, O 2.14, O 2.15", "guest_moves_Å": 3.4, "film's_largest_move_Å": 2.2, "lesser_sites_passed": 5}, {"top_eV": 6.39, "top_is": "the highest point of a pull or a band, as no saddle converged", "neighbours_at_the_top_Å": "O 1.81, O 1.91, O 1.92, O 1.93, O 2.22", "next_site_eV": 3.86, "neighbours_there_Å": "O 1.85, O 1.91, O 1.96, O 1.99, O 2.05, O 2.41", "guest_moves_Å": 2.8, "film's_largest_move_Å": 2.4, "lesser_sites_passed": 1}, {"top_eV": 5.95, "top_is": "the highest point of a pull or a band, as no saddle converged", "neighbours_at_the_top_Å": "O 1.85, O 1.98, O 2.00, O 2.06, O 2.09, O 2.16", "next_site_eV": 1.37, "neighbours_there_Å": "O 1.92, O 1.94, O 2.05, O 2.06, O 2.07, O 2.11", "guest_moves_Å": 0.8, "film's_largest_move_Å": 2.5, "lesser_sites_passed": 3}, {"top_eV": 6.21, "top_is": "the highest point of a pull or a band, as no saddle converged", "neighbours_at_the_top_Å": "O 1.84, O 1.87, O 1.92, O 1.95, O 2.24", "next_site_eV": 2.46, "neighbours_there_Å": "O 1.84, O 1.87, O 1.92, O 2.00, O 2.12", "guest_moves_Å": 1.6, "film's_largest_move_Å": 1.3, "lesser_sites_passed": 1}, {"top_eV": 4.3, "neighbours_at_the_top_Å": "O 1.83, O 1.85, O 1.92, O 2.00, O 2.09", "next_site_eV": 2.57, "neighbours_there_Å": "O 1.86, O 1.90, O 1.96, O 2.05, O 2.13, O 2.25", "guest_moves_Å": 1.3, "film's_largest_move_Å": 1.7}, {"top_eV": 4.22, "neighbours_at_the_top_Å": "O 1.80, O 1.85, O 2.00, O 2.02, O 2.05", "next_site_eV": 4.18, "neighbours_there_Å": "O 1.82, O 1.86, O 1.97, O 2.03, O 2.05", "guest_moves_Å": 1.6, "film's_largest_move_Å": 1.6, "lesser_sites_passed": 4}], "film's_bonds_changed_at_the_end": {"broken": {"Sc–O": 79}, "made": {"Sc–O": 77}}, "lasting_change_in_the_film_eV": -1.23}}}, "doubts": ["Some of these results are doubtful; see the notes after them."], "notes_on_the_results": {"doubts": ["The highest top in cell 2 is the highest point of a pull or a band, as no saddle converged, so it's rough, and more often too high than too low."]}, "run_times": ["further relaxations at one charge, in r²SCAN at the searches' cutoff, in our DFT code (106 atoms): 72 s on one H100.", "a stretch of the search for hops, in r²SCAN at the searches' cutoff, in our DFT code, 3 runs (106 atoms): 429 to 1,470 s each on one H100.", "searches for saddles and their ends with a learned potential, and not DFT, 2 runs (106 atoms): 877 to 940 s each on one shared H100.", "single points in r²SCAN, with the search for lower states, in our DFT code, 4 runs (105 to 106 atoms): 297 to 712 s each on 8 vCPUs (AMD EPYC 9755).", "single points in r²SCAN, then r²SCAN+rVV10, then PBEsol, with the search for lower states, in our DFT code, 3 runs (106 atoms): 119 to 140 s each on 8 vCPUs (AMD EPYC 9755).", "single points in HSE06, then DD-PBE0, with the search for lower states, in our DFT code, 3 runs (106 atoms): 15 to 19 s each on one H100.", "relaxations of the film with the guest taken out, in r²SCAN at the searches' cutoff, in our DFT code (105 atoms): 669 s on 4 vCPUs (AMD EPYC 9755)."]}